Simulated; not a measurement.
{"material": "rock-salt CaO with 2 Mg for Ca in 16 formula units, with its cations in a quasi-random order, stress-free", "wanted": "its permittivity, soft modes and gap, as a capacitor's dielectric", "series": ["rock-salt CaO with 2 M for Ca in 16 formula units, with its cations in a quasi-random order, stress-free: M changes", "rock-salt CaO with n times 1 Mg for Ca, with its cations in a quasi-random order, stress-free: the share changes", "rock-salt MO with 2 Mg for M in 16 formula units, with its cations in a quasi-random order, stress-free: M changes"], "method": "Plane-wave PAW DFT in VASP 6.6.1 (a patched build, r10), at 0 K and without spin, in a neutral periodic cell, Ca₁₄Mg₂O₁₆. It has a cutoff of 600 eV, mostly the GW potentials, a correction for Pulay stress, and 16 k-points, moved a quarter of a step off Γ. Its cations' order is the one in that cell whose pair correlations are nearest to a random alloy's. The learned potential PET-MAD searched for distortions from 34 shaken starts, and PBEsol relaxed its lowest minimum. Each functional relaxed the atoms and the lattice itself, and went on downhill wherever a vibration at Γ was unstable, alone or with a strain, whose stiffness was taken from the learned potential. So only distortions with this cell's period were tried. Force constants are by central differences: along all 93 directions in PBEsol, and along the soft and polar ones (7 in r²SCAN+rVV10 and 6 in the LDA) in the others, with PBEsol's between the rest. Optical permittivities and Born charges are by perturbation theory, which VASP doesn't have for meta-GGAs. So each permittivity that is labelled r²SCAN+rVV10 has that functional's structure and forces, but PBEsol's optical part and Born charges on that structure. For fields of 1 MV/cm, the atoms are relaxed at fixed strain under the field's forces on their zero-field Born charges, with the symmetry that the field leaves. Gaps are on a finer mesh through Γ. A hybrid's is for the r²SCAN+rVV10 structure, as PBEsol's gap there plus the hybrid's change from it on a coarse mesh. The dielectric-dependent hybrid is PBE0 with its share of exact exchange set to 1 over PBEsol's mean optical permittivity there.", "definitions": "Permittivities are relative and at fixed strain, for one domain with classical ions at 0 K, and have no part from moving walls, hopping defects or carriers. a, b and c are the conventional axes of the ideal rock-salt structure, as this cell deforms them. Where it shears them, values along a, b and c are along the three perpendicular directions that lie nearest to them. A mean is a third of the trace. A numerical range is for every force constant being 0.1 eV/Å² stiffer or softer, and a permittivity is given as over a value where a direction that carries a dipole is too flat to resolve. The permittivity between two fields is the change in electric displacement over the change in field, each applied to the relaxed cell. An axis's soft mode is the lowest transverse vibration that gives at least a tenth of the ions' permittivity along it, or else the one that gives most. Where several give about a tenth, a slight change in the forces can change which that is. A negative frequency is an imaginary one. A polar distortion is one that allows a polarisation which the ions on their ideal sites wouldn't, and may be only a dopant's off-centring. Shifts are from the nearest ideal sites, less the anions' mean shift. Their polarisation has no part from the electrons, and includes that of the atoms that move around a dopant or vacancy, which isn't ferroelectricity. Space groups hold within 0.012 Å, and coordinations are Hoppe's effective ones. A cell's framework is the bonds of the cations on Ca's sites, up to 1.3 times each one's mean length. The cell counts as its phase while it keeps most of the ideal framework's bonds, gains few others, and keeps roughly its shape, so it may be tilted, distorted, or rebuilt around a dopant.", "known_errors": ["Against measurements, where the first method is judged by marks that were set beforehand. In these checks alone, a cell with any polar distortion counts as having a 1/ε of 0, since none of the measured crystals is ferroelectric.", "1/ε of rock-salt oxides at room temperature, in r²SCAN+rVV10, PBEsol and the LDA: 4 values are off by a mean 20%, 32% and 29%, or with signs −18%, −32% and −27% (mark 20%). That passes.", "1/ε between undoped oxides or their axes, in r²SCAN+rVV10, PBEsol and the LDA: 20 changes are off by 23%, 24% and 26% of their mean size (mark 50%); the sign is right in 20, 20 and 20 of 20 (mark 80%). That passes. Scored again afterwards, with each polar cell's own permittivity: 20 changes are off by 24%, 26% and 26% of their mean size; the sign is right in 20, 19 and 20 of 20.", "1/ε with doping or alloying, in rutile, perovskites and MgO, where Al in rutile has only a sign, in r²SCAN+rVV10, PBEsol and the LDA: 7 changes are off by 132%, 122% and 136% of their mean size (mark 50%); the sign is right in 8, 5 and 7 of 10 (mark 80%). That misses. Scored again afterwards, with each polar cell's own permittivity: 7 changes are off by 62%, 72% and 63% of their mean size; the sign is right in 8, 6 and 7 of 10.", "The permittivity in a field has no check against measurements for such oxides.", "Undoped oxides' soft modes at room temperature, in r²SCAN+rVV10, PBEsol and the LDA: 11 values are off by a mean 17%, 27% and 15%, or with signs −14%, −27% and −9% (mark 15%). That misses.", "Undoped oxides' lattice constants at room temperature, in r²SCAN+rVV10, PBEsol and the LDA: 12 values are off by a mean 0.2%, 0.3% and 1.2%, or with signs −0.2%, −0.3% and −1.2% (mark 0.5%). That passes.", "Undoped oxides' optical permittivity, which for the first method is PBEsol's on its structure, in r²SCAN+rVV10, PBEsol and the LDA: 7 values are off by a mean 15%, 16% and 15%, or with signs 15%, 16% and 15% (mark 10%). That misses.", "Undoped oxides' gaps, mostly optical ones, in HSE06, the dielectric-dependent hybrid, r²SCAN+rVV10, PBEsol and the LDA: 18 values are off by a mean 8%, 6%, 29%, 42% and 40%, or with signs −2.6%, 3.0%, −29%, −42% and −40% (mark 10%); 11 changes are off by 38%, 20%, 38%, 48% and 43% of their mean size (mark 50%); the sign is right in 10, 11, 10, 9 and 10 of 11 (mark 80%). That passes.", "A finer k-mesh moved a soft mode's force constant by up to 0.1 eV/Å² in rutile, anatase and SrTiO₃, which is about 3% of a permittivity of 100, and 30% of one of 1,000. Equivalent axes can differ by as much. Four cases were repeated whole on finer meshes, which moved their gaps by under 1%.", "In the first 63 repeats in Quantum ESPRESSO, with other potentials, PBEsol's 1/ε differed by a median 3%. Soft crystals differed more: KTaO₃'s permittivity was about 330 here and 2,500 there, and BaO's 109 and 75.", "A doped cell is one arrangement, and not an average over them. So the arrangement, and the cell's shape, can decide the sign of a change, and of a trend with the share.", "The learned potential slightly favours polar forms. Of the first 135 cells that were searched again from another seed, two ended lower, by 1 and 4 meV per formula unit. "], "static_permittivity_along_a_b_c": {"r²SCAN+rVV10": [16.5, 16.8, 16.8], "PBEsol": [18.0, 18.1, 18.1], "LDA": [16.7, 16.8, 16.8]}, "mean_static_permittivity": {"r²SCAN+rVV10": 16.7, "PBEsol": 18.1, "LDA": 16.8}, "optical_permittivity_along_a_b_c": {"PBEsol on the r²SCAN+rVV10 structure": [3.82, 3.82, 3.82], "PBEsol": [3.82, 3.82, 3.82], "LDA": [3.83, 3.84, 3.84]}, "along c (the most polarisable axis in PBEsol)": {"static_permittivity's_numerical_range": {"r²SCAN+rVV10": [16.4, 17.1], "PBEsol": [17.7, 18.5], "LDA": [16.5, 17.1]}, "permittivity_between_fields_of_±1_MV_per_cm": {"r²SCAN+rVV10": 16.7, "PBEsol": 18.1, "LDA": 16.8}, "polarisation_gained_in_each_field_uC_per_cm2": {"r²SCAN+rVV10": [1.39, 1.39], "PBEsol": [1.51, 1.51], "LDA": [1.4, 1.4]}, "energy_stored_in_each_field_J_per_cm3": {"r²SCAN+rVV10": [0.7, 0.7], "PBEsol": [0.76, 0.76], "LDA": [0.7, 0.7]}}, "soft_mode_along_a_b_c_per_cm": {"r²SCAN+rVV10": [206, 194, 194], "PBEsol": [199, 188, 188], "LDA": [213, 200, 200]}, "its_share_of_the_ions'_permittivity": {"r²SCAN+rVV10": [0.36, 0.11, 0.11], "PBEsol": [0.38, 0.13, 0.13], "LDA": [0.33, 0.12, 0.12]}, "the_cell's_lowest_and_highest_optical_vibration_per_cm": {"PBEsol": [144, 502]}, "gap_eV": {"r²SCAN+rVV10": 4.32, "PBEsol": 3.7, "LDA": 3.6, "HSE06": 5.5, "dielectric-dependent hybrid": 6.36}, "dielectric-dependent_hybrid's_share_of_exact_exchange": 0.262, "space_group": {"r²SCAN+rVV10": "Fmmm", "PBEsol": "Fmmm", "LDA": "Fmmm"}, "a_b_c_A": {"r²SCAN+rVV10": [4.714, 4.715, 4.715], "PBEsol": [4.706, 4.706, 4.706], "LDA": [4.649, 4.65, 4.65]}, "angles_deg": {"r²SCAN+rVV10": [89.9, 90.0, 90.0], "PBEsol": [89.9, 90.0, 90.0], "LDA": [89.9, 90.0, 90.0]}, "volume_per_formula_unit_A3": {"r²SCAN+rVV10": 26.21, "PBEsol": 26.06, "LDA": 25.13}, "mean_polar_shift_of_Ca_along_a_b_c_A": {"r²SCAN+rVV10": [0.0, 0.0, 0.0], "PBEsol": [0.0, 0.0, 0.0], "LDA": [0.0, 0.0, 0.0]}, "what_explains_them_in_r²SCAN+rVV10": {"by_element": {"Mg": {"mean_bond_A": 2.26, "shortest_bond_A": 2.225, "coordination": 6.0, "largest_shift_A": 0.05, "mean_PBEsol_born_charge_along_a_b_c_e": [2.13, 2.12, 2.12]}, "Ca": {"mean_bond_A": 2.369, "shortest_bond_A": 2.326, "coordination": 6.0, "largest_shift_A": 0.04, "mean_PBEsol_born_charge_along_a_b_c_e": [2.35, 2.36, 2.36]}, "O": {"largest_shift_A": 0.14, "mean_PBEsol_born_charge_along_a_b_c_e": [-2.33, -2.33, -2.33]}}, "framework's_bonds": {"ideal": 96, "lost": 0, "new": 0}, "valence_edge": {"over_the_mean_potential_at_the_oxygen_cores_eV": 121.16, "elements'_shares": {"O": 0.98}}, "conduction_edge": {"over_the_mean_potential_at_the_oxygen_cores_eV": 125.48, "elements'_shares": {"Ca": 0.97}}}, "changes": {"from": "rock-salt CaO, stress-free", "1000 over the mean static permittivity": {"r²SCAN+rVV10": -10.6, "PBEsol": -8.3, "LDA": -7.4, "methods_agree_on_the_sign": "yes"}, "the permittivity between fields of ±1 MV/cm along the most polarisable axis": {"r²SCAN+rVV10": 2.5, "PBEsol": 2.4, "LDA": 1.9, "methods_agree_on_the_sign": "yes"}, "the gap, in eV": {"r²SCAN+rVV10": 0.16, "PBEsol": 0.16, "LDA": 0.16, "HSE06": 0.16, "dielectric-dependent hybrid": 0.19, "methods_agree_on_the_sign": "yes"}}, "r²SCAN+rVV10_structure": {"cell_A": [[4.714, 4.719, 4.719], [4.714, 4.712, -4.712], [-4.714, 4.712, -4.712]], "fractional_positions": {"Mg": "0.2500 0.0037 0.7537; 0.2500 0.2463 0.9963", "Ca": "0.0038 0.2481 0.2519; 0.0041 0.0016 0.9984; 0.0038 0.7481 0.7519; 0.0041 0.4944 0.5056; 0.4959 0.2484 0.7516; 0.2500 0.4977 0.2477; 0.2500 0.7523 0.5023; 0.4962 0.0019 0.4981; 0.7451 0.0023 0.2474; 0.7549 0.2477 0.5026; 0.7549 0.4974 0.7523; 0.4959 0.7556 0.2444; 0.4962 0.5019 0.9981; 0.7451 0.7526 0.9977", "O": "0.0094 0.0003 0.5097; 0.0208 0.2396 0.7604; 0.0094 0.4903 0.9997; 0.4792 0.0104 0.9896; 0.2500 0.0103 0.2396; 0.4998 0.5001 0.4999; 0.0002 0.7499 0.2501; 0.2500 0.4896 0.7603; 0.2500 0.2397 0.5104; 0.4906 0.2497 0.2403; 0.7500 0.0001 0.7501; 0.4906 0.7597 0.7503; 0.2500 0.7604 0.9897; 0.7500 0.5001 0.2501; 0.7500 0.2499 0.9999; 0.7500 0.7499 0.4999"}}, "run_times": ["a search with the learned potential PET-MAD, 3 runs (16 to 32 atoms): 26 to 58 s each on 16 vCPUs (AMD EPYC).", "PBEsol relaxation in VASP, 2 runs (32 atoms): 223 to 255 s each on 32 vCPUs (AMD EPYC, Intel Xeon).", "PBEsol forces on displaced atoms in VASP, 3 runs (32 atoms): 759 to 901 s each on 32 vCPUs (AMD EPYC, Intel Xeon).", "r²SCAN+rVV10 relaxation in VASP (32 atoms): 775 s on 32 vCPUs (AMD EPYC).", "PBEsol permittivity and Born charges by perturbation theory in VASP, 2 runs (32 atoms): 822 to 1,015 s each on 32 vCPUs (AMD EPYC).", "r²SCAN+rVV10 forces on displaced atoms in VASP, 4 runs (32 atoms): 767 to 1,005 s each on 32 vCPUs (AMD EPYC, Intel Xeon).", "r²SCAN+rVV10 relaxation under constant forces in VASP (32 atoms): 995 s on 32 vCPUs (AMD EPYC).", "r²SCAN+rVV10 levels on a fine mesh in VASP (32 atoms): 1,021 s on 32 vCPUs (AMD EPYC).", "PBEsol relaxation under constant forces in VASP (32 atoms): 233 s on 32 vCPUs (AMD EPYC).", "PBEsol levels on a fine mesh in VASP, 2 runs (32 atoms): 179 to 229 s each on 32 vCPUs (Intel Xeon).", "LDA relaxation in VASP (32 atoms): 338 s on 32 vCPUs (AMD EPYC).", "LDA forces on displaced atoms in VASP (32 atoms): 932 s on 32 vCPUs (AMD EPYC).", "LDA permittivity and Born charges by perturbation theory in VASP (32 atoms): 1,091 s on 32 vCPUs (AMD EPYC).", "LDA relaxation under constant forces in VASP (32 atoms): 157 s on 32 vCPUs (Intel Xeon).", "LDA levels on a fine mesh in VASP (32 atoms): 216 s on 32 vCPUs (Intel Xeon).", "HSE06 single point in VASP, 3 runs (16 to 32 atoms): 140 to 1,505 s each on 32 vCPUs (AMD EPYC, Intel Xeon).", "dielectric-dependent hybrid single point in VASP (32 atoms): 1,385 s on 32 vCPUs (AMD EPYC).", "PBEsol relaxation in VASP, 4 runs (16 atoms): 27 to 160 s each on 16 vCPUs (AMD EPYC, Intel Xeon).", "PBEsol forces on displaced atoms in VASP, 2 runs (16 atoms): 86 to 248 s each on 16 vCPUs (AMD EPYC).", "r²SCAN+rVV10 relaxation in VASP, 2 runs (16 atoms): 439 to 951 s each on 16 vCPUs (AMD EPYC).", "PBEsol permittivity and Born charges by perturbation theory in VASP, 2 runs (16 atoms): 111 to 528 s each on 16 vCPUs (AMD EPYC, Intel Xeon).", "r²SCAN+rVV10 forces on displaced atoms in VASP, 2 runs (16 atoms): 383 to 694 s each on 16 vCPUs (AMD EPYC).", "LDA relaxation in VASP, 2 runs (16 atoms): 36 to 184 s each on 16 vCPUs (AMD EPYC, Intel Xeon).", "LDA forces on displaced atoms in VASP, 2 runs (16 atoms): 42 to 131 s each on 16 vCPUs (AMD EPYC).", "PBEsol levels on a fine mesh in VASP, 2 runs (16 atoms): 38 to 185 s each on 16 vCPUs (AMD EPYC, Intel Xeon)."]}